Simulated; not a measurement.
{"formula": "Ni5Si3", "space_group": "Cmmm", "property": "optical response and colour of a metal", "method": {"name": "r²SCAN", "program": "dft", "known_error": "In our tests on 21 metals, its reflectance near 633 nm missed the measured one by 4 percentage points in the median, but by 19 to 28 in copper, TiN and AuAl₂, and in an earlier test by 38 in VN."}, "notes": ["The spectrum is that of independent particles, without local fields or spin–orbit coupling. The free electrons' damping isn't calculated, but taken as 0.1 eV. The transitions between bands are smeared by 0.1 eV, and their lifetimes, which would smooth peaks and dips, are left out.", "A reflectance is a flat surface's at normal incidence, and the colour is that of its mirror reflection in daylight. They and ε are means over polarisations. The film is free-standing and has that mean ε, and the sunlight is AM1.5G. The sphere is far smaller than the wavelength, and a value for a range is a mean over photon energy. The dip is the lowest clear local minimum from 390 to 750 nm, and its place is only rough.", "The lowest plasmon is taken as the first energy at which ε₁ rises through zero with an ε₂ under 2, or under 5 if that zero is sharp. The strongest peak of energy loss can lie far higher. Over 8 eV ε₁ often grazes zero, so the plasmon can be many eV wide, and another zero could have counted. Its energy hasn't been tested against measurement."], "caution": "The crystal's structure or ground state is in some doubt; see the notes after the results.", "structure": {"cell": {"a": 6.326, "b": 7.34, "c": 3.676}, "sites": [["Ni", "2a", 0, 0, 0], ["Ni", "4e", 0.25, 0.25, 0], ["Ni", "4h", 0.2965, 0, 0.5], ["Si", "2b", 0.5, 0, 0], ["Si", "4j", 0, 0.2081, 0.5]], "relaxed_in": "r²SCAN", "starting_structure": "a calculated one from the Alexandria database"}, "values": {"unscreened_plasma_energy_of_free_electrons_eV": 5.38, "least_unscreened_plasma_energy_over_polarisations_eV": 4.68, "polarisation_of_plasmon_and_onset": "along c", "lowest_plasmon_eV": 20.37, "interband_onset_eV": null, "reflectance_percent": {"450 nm": 44, "550 nm": 49, "633 nm": 51, "650 nm": 51}, "permittivity_at_633_nm": {"ε1": 0.7, "ε2": 18}, "dip_in_reflectance": {"wavelength_nm": 750, "reflectance_percent": 47}, "interband_ε2": {"0.5 eV": 35, "0.75 eV": 18, "1 eV": 15, "1.25 eV": 15, "1.5 eV": 14, "2 eV": 17, "3 eV": 10, "5 eV": 9.2}, "colour_CIELAB": {"L*": 75, "a*": 0, "b*": 5, "C*": 5}, "sunlight_absorbed_by_an_opaque_piece_percent": 44, "daylight_through_a_10_nm_film_percent": 28, "width_of_hyperbolic_range_eV": 0.0, "absorption_of_a_small_sphere_in_water_um2_per_um3": {"400 to 700 nm": 18, "700 to 1350 nm": 7.8}, "mean_interband_ε2_from_800_to_2500_nm": 17}, "ground_state": {"method": "r²SCAN", "program": "dft", "energy_above_hull_meV_per_atom": 57, "magnetic_order": "none"}, "notes_on_the_results": {"notes": ["The free electrons' plasma energy is 5.38 eV (4.7 along a, 5.2 along b and 6.2 along c). The plasmon is given for light polarised along c, where the crystal conducts best. That polarisation's ε₁ first rises through zero at 2.25 eV, but with an ε₂ of 12 that is too damped to count as a plasmon. The lowest zero that is sharp, or has little loss, is the plasmon at 20.37 eV.", "Up to 8 eV, the mean ε₂ of the transitions between bands has local peaks of 19 at 1.9 eV and 12 at 7.0 eV. For light polarised along c, the ε₂ of the transitions between bands is already over 1 at 0.3 eV, the lowest energy that is looked at, so no onset is given. A clear window, in which it stays under 1 just above the plasmon, is looked for only where the plasmon lies under 5 eV.", "At 633 nm, by axis, ε is −0.85 + 24i along a, 3.8 + 17i along b and −0.89 + 13i along c. Depending on the polarisation, it reflects 57% along a, 48% along b and 48% along c, a contrast of 9 points.", "The absorption of a small sphere of it in water has no strong, clear peak between 0.5 and 5 eV. The sphere's plasmon needs ε₁ near −3.5 and a small ε₂.", "From 1.34 eV to 3.02 eV, ε₁ is negative for one polarisation and positive for another, and that is the widest of several such stretches. But to count as hyperbolic it has to be larger in size than ε₂ in both, and no such range is 0.05 eV wide. Within that stretch it comes nearest at 1.57 eV, where ε is 3.5 + 18i along a, 4.6 + 13i along b and −4.5 + 12i along c.", "The remaining notes are on the crystal's structure and ground state.", "Another structure of this formula, one built by analogy with a form of Ni₅Ge₃, in space group C2/c, lies 29 meV per atom below the crystal."]}, "run_times": {"this_property": ["r²SCAN single point with independent-particle optics (8 atoms, 686 k-points, 107 bands, k·p interpolation between the k-points): 1.8 min on 4 vCPUs (AMD EPYC)."]}}